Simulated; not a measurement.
{"formula": "Sr3PbBr6Cl2", "space_group": "C2/m", "property": "effective masses", "method": {"name": "r²SCAN+rVV10 without spin–orbit coupling or phonons, as the bare bands' conductivity masses, averaged over each edge's carriers at 300 K", "program": "The DFT code and BoltzTraP2 26.3.1", "known_error": "Without spin–orbit coupling, masses in compounds of Tl, Pb, Bi, Po or At can be far off, and in our tests on two lead chalcogenides were about four times the measured ones or more."}, "notes": ["A carrier's mass is the harmonic mean over directions.", "The distance to the next band is the least at one k-point, among the states within 0.1 eV of the edge.", "Spin–orbit coupling on its heavy atoms can change the masses markedly.", "Coordinates of k are in the reciprocal axes of the conventional cell.", "The remaining notes are on the crystal's structure and ground state.", "Without spin–orbit coupling, the gap in r²SCAN+rVV10 of a halide of Tl or Pb is typically about 10% too narrow.", "With spin–orbit coupling a gap in r²SCAN+rVV10 is usually too narrow, so it needn't be nearer the real one than the gap without."], "values": {"electron_mass_mₑ": 0.96, "electron_masses_by_direction_mₑ": {"along b": 0.49, "at 5° from a": 1.2, "at 5° from the normal to the ab plane": 3.8}, "electron_density_of_states_mass_mₑ": 1.3, "effective_density_of_conduction_states_at_300_K_per_cm3": 3.6e+19, "conduction_bottom_at": "zone-boundary point k = (0, 0, 0.5)", "distance_to_the_next_conduction_band_eV": 0.4, "hole_mass_mₑ": 2.2, "hole_masses_by_direction_mₑ": {"at 4° from a": 1.0, "along b": 3.7, "at 4° from the normal to the ab plane": 7.9}, "hole_density_of_states_mass_mₑ": 2.7, "effective_density_of_valence_states_at_300_K_per_cm3": 1.1e+20, "valence_top_at": "zone-boundary point k = (1, 0, −0.5)", "distance_to_the_next_valence_band_eV": 0.41}, "structure": {"cell": {"a": 15.092, "b": 8.866, "c": 6.349, "beta": 94.26}, "sites": [["Sr", "2a", 0, 0, 0], ["Sr", "4f", 0.25, 0.25, 0.5], ["Pb", "2d", 0, 0.5, 0.5], ["Br", "4i", 0.3406, 0, 0.7586], ["Br", "8j", 0.0895, 0.25, 0.7611], ["Cl", "4i", 0.1662, 0, 0.2651]], "relaxed_in": "r²SCAN+rVV10", "starting_structure": "a calculated one from the Alexandria database"}, "ground_state": {"method": "r²SCAN+rVV10", "program": "dft", "energy_above_hull_meV_per_atom": 86, "magnetic_order": "none"}, "run_times": {"this_property": ["r²SCAN+rVV10 single point with band energies, 6 runs (12 atoms, 24 k-points): from 7 s (bands at 21 k-points) to 35 s (bands at 320 k-points) on 16 vCPUs (Intel Xeon), summing to 1.8 min.", "BoltzTraP2, band interpolation and Boltzmann transport (12 atoms, 4 bands, 544 irreducible k-points): 15 s on 4 vCPUs (AMD EPYC).", "Together these used 30 vCPU-minutes."]}}